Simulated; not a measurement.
{"formula": "CrFe3Rh6", "space_group": "P2_1/m", "property": "relaxed structure and formation energy", "method": {"name": "r²SCAN", "program": "dft", "known_error": "On magnetic metals in our tests, it missed measured formation enthalpies by 0.08 eV per atom and volumes by 2% on average. Its competing phases and elements may have used any of our builds. Put on one zero, their energies agreed within 0.13 meV per atom in nine of ten, but about one magnetic run in fifty ended in another state."}, "notes": ["A learned potential took the relaxation's first steps, and DFT finished it. No distortion of lower symmetry was looked for, except any that an order of spins or orbitals brings, so the crystal may be unstable against one.", "The hull is built from a list of measured and predicted phases of these elements, in the same method. Most of those were relaxed by a learned potential and then loosely by DFT, which in a few left the potential's cell as it was.", "In our tests the cohesive energies of 22 transition metals missed by 0.4 eV per atom on average, and a compound carries its elements' errors in proportion.", "The states at the Fermi level are averaged over about 0.1 eV.", "A label such as Fe1 counts that element's sites, in the structure's order.", "The formation energy is relative to antiferromagnetic bcc Cr, ferromagnetic bcc Fe and fcc Rh.", "Our list of phases has no other structure of this formula, so none was compared.", "r²SCAN puts the magnetic metals Cr, Fe and Co too low in energy beside many of their compounds, so one that has been made can seem unstable, most of all where that element is among its competing phases. In our tests, the formation energies of CoSb, Co₂P, Zr₂Co, HfCo₂, FeGe, FeSi and Cr₃Si lay about 0.1 to 0.2 eV per atom above measured ones, but those of Pt's alloys with Cr or Fe (CrPt₃, FePt, FePt₃ and Fe₃Pt) lay about as far below.", "r²SCAN can give a metal moments that are too large, or that the real one lacks, and can choose the wrong order."], "values": {"formation_energy_eV_per_atom": -0.11, "energy_above_hull_meV_per_atom": 93, "cohesive_energy_eV_per_atom": 5.12, "band_gap_eV": 0.0, "states_at_fermi_level_per_eV_per_atom": 0.75, "unenhanced_sommerfeld_coefficient_mJ_per_K2_per_mol_of_atoms": 1.77, "density_g_per_cm3": 10.33, "volume_Å3_per_atom": 13.46, "magnetic_order": "ferrimagnetic", "kind_of_order_is_decided_in_this_method": true, "net_moment_μB_per_formula_unit": 9.94, "dimensions_of_bonding": 3, "is_polar": false, "nearest_neighbours_Å": {"Cr–Rh": 2.57, "Fe–Rh": 2.57, "Rh–Rh": 2.64}, "neighbours": {"Cr": "8 Rh at 2.57 to 2.62 Å, 2 Cr at 2.76 Å and 2 Fe at 2.79 Å [anticuboctahedron]", "Fe1": "9 Rh at 2.59 to 2.69 Å, 2 Fe at 2.78 Å and 1 Cr at 2.79 Å [anticuboctahedron]", "Fe2": "11 Rh at 2.62 to 2.76 Å and 1 Fe at 2.74 Å [anticuboctahedron]", "Fe3": "8 Rh at 2.57 to 2.68 Å, 3 Fe (1 at 2.74 and 2 at 2.78 Å) and 1 Cr at 2.79 Å [anticuboctahedron]", "Rh1": "7 Fe at 2.60 to 2.76 Å and 5 Rh at 2.64 to 2.76 Å [anticuboctahedron]", "Rh2": "4 Fe (1 at 2.57, 2 at 2.62 and 1 at 2.68 Å), 1 Cr at 2.57 Å and 7 Rh at 2.66 to 2.76 Å [anticuboctahedron]", "Rh3": "5 Fe at 2.59 to 2.68 Å, 1 Cr at 2.61 Å and 6 Rh at 2.66 to 2.77 Å [anticuboctahedron]", "Rh4": "8 Rh at 2.64 to 2.75 Å and 4 Fe (1 at 2.64 and 3 at 2.69 Å) [anticuboctahedron]", "Rh5 and Rh6": "3 Cr at 2.59 to 2.62 Å, 4 Fe at 2.62 to 2.73 Å and 5 Rh at 2.72 to 2.77 Å [anticuboctahedron]"}, "lowest_mixture_of_other_formulas": [{"formula": "FeRh", "space_group": "Pm-3m", "share_of_atoms": 0.6, "formation_energy_eV_per_atom": -0.235, "structure_is_from": "the Materials Project"}, {"formula": "CrRh3", "space_group": "Pm-3m", "share_of_atoms": 0.4, "formation_energy_eV_per_atom": -0.155, "structure_is_from": "the Materials Project"}], "energy_above_that_mixture_meV_per_atom": 93}, "structure": {"cell": {"a": 7.128, "b": 4.332, "c": 9.352, "beta": 111.25}, "sites": [["Cr", "2e", 0.1135, 0.25, 0.0743], ["Fe", "2e", 0.3203, 0.25, 0.872], ["Fe", "2e", 0.6988, 0.25, 0.4734], ["Fe", "2e", 0.9104, 0.25, 0.2799], ["Rh", "2e", 0.1134, 0.25, 0.5746], ["Rh", "2e", 0.296, 0.25, 0.3668], ["Rh", "2e", 0.5063, 0.25, 0.1704], ["Rh", "2e", 0.5101, 0.25, 0.6702], ["Rh", "2e", 0.7207, 0.25, 0.9816], ["Rh", "2e", 0.9242, 0.25, 0.7801]], "relaxed_in": "r²SCAN", "before_relaxation": {"source": "a calculated one from the Alexandria database", "space_group": "P2_1/m", "cell": {"a": 7.107, "b": 4.314, "c": 9.333, "beta": 110.03}, "sites": [["Cr", "2e", 0.1066, 0.25, 0.072], ["Fe", "2e", 0.3054, 0.25, 0.8677], ["Fe", "2e", 0.702, 0.25, 0.4688], ["Fe", "2e", 0.9027, 0.25, 0.2685], ["Rh", "2e", 0.1065, 0.25, 0.5711], ["Rh", "2e", 0.2962, 0.25, 0.3667], ["Rh", "2e", 0.5033, 0.25, 0.1675], ["Rh", "2e", 0.5041, 0.25, 0.6685], ["Rh", "2e", 0.7166, 0.25, 0.9776], ["Rh", "2e", 0.9182, 0.25, 0.778]]}}, "run_times": {"relaxation_and_ground_state": ["The learned potential PET-OMat, first guess at the structure, which DFT may not use (20 atoms): 9 s on 4 vCPUs (Intel Xeon).", "r²SCAN single point, with its SCF unconverged (20 atoms, 36 k-points, spin-polarised): 6.6 min on 4 vCPUs (Intel Xeon).", "r²SCAN single point (20 atoms, 36 k-points, spin-polarised): 3.1 min on 16 vCPUs (Intel Xeon).", "r²SCAN relaxation, 4 runs (spin-polarised): from 29 s (20 atoms, 144 k-points, 6 steps) to 2.1 min (20 atoms, 144 k-points, 5 steps) on 16 vCPUs, summing to 4.7 min.", "r²SCAN single point, 59 runs: from 9 s (20 atoms, 120 k-points, spin-polarised, light settings) to 3.8 min (40 atoms, 168 k-points, spin-polarised) on 16 vCPUs, summing to 41 min.", "r²SCAN single point with band energies, 2 runs (20 atoms, 336 k-points, bands at 126 k-points, spin-polarised): 41 s each on 16 vCPUs (AMD EPYC).", "Together these used 14 vCPU-hours."]}}